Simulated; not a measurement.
{"formula": "PtAgAu", "space_group": "P3m1", "property": "Mössbauer parameters", "of": {"nucleus": "197Au"}, "method": {"name": "r²SCAN", "program": "dft", "known_error": "Those of linear gold(I) were 11 to 38% too small, and those of square-planar gold(III) up to 1.9 mm/s off, most of all where the measured one is near zero."}, "notes": ["Spin–orbit coupling is left out, which can move the gradients at and beside Pt and Au. In our tests it moved some heavy elements' by next to nothing, and Bi's in Bi₂Se₃ by over half."], "values": {"sites": {"Au": {"isomer_shift_mm_per_s": null, "quadrupole_splitting_mm_per_s": 0.13, "Vzz_1e21_V_per_m2": 1.26, "asymmetry": 0, "Vzz_axis": "along c"}}}, "structure": {"cell": {"a": 2.829, "c": 7.138}, "sites": [["Pt", "1a", 0, 0, 0], ["Ag", "1b", "1/3", "2/3", 0.3274], ["Au", "1c", "2/3", "1/3", 0.6637]], "relaxed_in": "r²SCAN", "starting_structure": "a calculated one from the Alexandria database"}, "ground_state": {"method": "r²SCAN", "program": "dft", "energy_above_hull_meV_per_atom": 20, "magnetic_order": "none"}, "notes_on_the_results": {"notes": ["The parameters are for atoms at rest. Velocities are for the γ ray of 77.3 keV. The splitting has the sign of eQVzz, for the ground level's tabulated quadrupole moment Q of +547 mb (Stone, IAEA, INDC(NDS)-0833, 2021).", "At Au the isomer shift comes out as −0.39 mm/s.", "By Löwdin's projections in the DFT code, Au's d orbitals hold 9.76 electrons, and dxy + dx²−y² − (dxz + dyz)/2 − dz² is −0.01, with z along the axis of Vzz. These counts move charge from anions to cations, so they compare only between sites with like neighbours, and to about 0.03 electron. A positive imbalance makes Vzz more positive, but uneven p orbitals, which aren't counted, often outweigh it.", "The isomer shift is against a source in Pt, from the density at the nucleus by a straight line that is fitted to the measured shifts of 12 sites. It misses those by nearly a fifth of their range, so the shift isn't given as a value."]}, "run_times": {"this_property": ["r²SCAN single point with electric field gradients (3 atoms, 19,773 k-points): 73 s on 4 vCPUs (Intel Xeon).", "r²SCAN single point with electric field gradients on a coarser k-mesh as a check (3 atoms, 9,000 k-points): 70 s on 4 vCPUs (Intel Xeon).", "r²SCAN single point (3 atoms, 4,608 k-points): 25 s on 4 vCPUs (AMD EPYC).", "Together these used 11 vCPU-minutes."]}}